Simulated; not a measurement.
{"formula": "Sr7CaTi8O24", "space_group": "Pm-3m", "property": "refractive index and optical absorption", "method": {"name": "r²SCAN by independent particles, moved to HSE06's gap, without excitons, local fields, phonons or spin–orbit coupling", "program": "dft", "known_error": "In our tests on 54 crystals with direct gaps over 1.2 eV, it missed the refractive index measured below the gap by 3% on average, while Abbe numbers were about a quarter too high, and absorption near the edge was often only half the measured."}, "notes": ["The onsets share the error of HSE06's gap. In our tests on 25 oxides of early transition metals to which it gave 2 to 4 eV, HSE06 missed the measured gap, mostly an edge of absorption, by 0.4 eV on average, and was usually too wide.", "The remaining notes are on the crystal's structure and ground state.", "The gap in r²SCAN is typically 20 to 30% too narrow, by our tests."], "structure": {"cell": {"a": 7.8}, "sites": [["Sr", "1a", 0, 0, 0], ["Sr", "3c", 0, 0.5, 0.5], ["Sr", "3d", 0.5, 0, 0], ["Ca", "1b", 0.5, 0.5, 0.5], ["Ti", "8g", 0.2508, 0.2508, 0.2508], ["O", "12i", 0, 0.2508, 0.2508], ["O", "12j", 0.5, 0.2519, 0.2519]], "relaxed_in": "r²SCAN", "starting_structure": "a calculated one from the Materials Project"}, "values": {"refractive_index_at_long_wavelengths": 2.23, "electronic_permittivity": 4.95, "refractive_index_at_589_nm": 2.31, "abbe_number": 18, "onset_of_direct_absorption_at_1_per_μm_eV": 3.74, "onset_above_band_gap_eV": 0.39, "onset_of_direct_absorption_at_10_per_μm_eV": 4.07, "direct_absorption_at_589_nm_per_μm": 0, "efficiency_of_an_ideal_solar_cell_0.5_μm_thick_by_direct_absorption_percent": 0.4}, "ground_state": {"method": "r²SCAN", "program": "dft", "energy_above_hull_meV_per_atom": 9, "magnetic_order": "none"}, "notes_on_the_results": {"notes": ["Every transition is moved up by 1.08 eV, which makes the least direct gap 3.35 eV, as in HSE06. That is also its band gap. The calculated cell is nearly 8 copies of a smaller one, whose bands it folds together, so the least direct gap here may be an indirect gap of that smaller cell.", "The transition across r²SCAN's least direct gap, at Γ in this cell's folded zone, is forbidden or nearly so: its Kane energy 2|p|²/m is under 0.01 eV. The first transition at that point whose mean Kane energy is 1 eV or more lies 0.38 eV higher.", "Direct absorption that is under 1 per μm, but can still matter in a thick piece, begins at the least direct gap of 3.35 eV.", "Up to 10 eV, the mean ε₂, smoothed by 0.1 eV, has a peak of 8.8 at 5.8 eV."]}, "run_times": {"this_property": ["HSE06 single point with band energies (40 atoms, 3×3×3 k-mesh, bands at 1 k-point): 30 s on 16 vCPUs (AMD EPYC).", "r²SCAN single point with independent-particle optics (40 atoms, 32 k-points, 348 bands, k·p interpolation between the k-points): 2.7 min on 4 vCPUs (AMD EPYC).", "r²SCAN single point with independent-particle optics (40 atoms, 32 k-points, 1 k-point for the optics, 135 empty bands): 31 s on 4 vCPUs (AMD EPYC).", "Together these used 21 vCPU-minutes."]}}